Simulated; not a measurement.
{"formula": "SrCaRuO4", "space_group": "I4mm", "property": "magnetic ground state among collinear orders", "method": {"name": "r²SCAN", "program": "dft", "known_error": "On oxides and halides that come out as metals without a U in our tests, it told rightly whether a magnet has a net moment or is an antiferromagnet in 25 of 44, and gave moments to 32 of 38 that have no magnetic order. Its competing phases and elements may have used any of our builds. Put on one zero, their energies agreed within 0.13 meV per atom in nine of ten, but about one magnetic run in fifty ended in another state."}, "notes": ["The moments are spins alone, and a site's is that within a sphere whose radius is about 0.4 of its atom's shortest bond. That holds only a third to three quarters of a 4d or 5d ion's spin.", "A label such as O1 counts that element's sites, in the structure's order.", "Without a U, r²SCAN can turn an insulating oxide or halide with moments into a metal.", "r²SCAN can give a metal moments that are too large, or that the real one lacks, and can choose the wrong order."], "caution": "Some of these results are doubtful; see the notes after them.", "structure": {"cell": {"a": 3.862, "c": 12.347}, "sites": [["Sr", "2a", 0, 0, 0], ["Ca", "2a", 0, 0, 0.2934], ["Ru", "2a", 0, 0, 0.6478], ["O", "2a", 0, 0, 0.479], ["O", "2a", 0, 0, 0.8098], ["O", "4b", 0, 0.5, 0.1516]], "relaxed_in": "r²SCAN", "starting_structure": "a calculated one from the Alexandria database"}, "values": {"magnetic_order": "ferromagnetic", "kind_of_order_is_decided_in_this_method": false, "net_moment_μB_per_formula_unit": 2.0, "magnetisation_T": 0.25, "site_moments_μB": {"Ru": 1.09, "O1": 0.04, "O2": 0.03, "O3": 0.2}, "spin_polarisation_at_fermi_level_percent": -100, "whole_band_gap_of_the_insulating_spin_eV": 0.38, "list_of_orders": [{"order": "parallel spins", "energy_meV_per_magnetic_atom": 0}, {"order": "spins opposed in none of the Ru–Ru pairs at 3.86 Å and all at 6.75 Å", "energy_meV_per_magnetic_atom": 3.5}, {"order": "spins opposed in 1/4 of the Ru–Ru pairs at 3.86 Å and 1/4 at 6.75 Å", "energy_meV_per_magnetic_atom": 9.9}, {"order": "spins opposed in half of the Ru–Ru pairs at 3.86 Å and half at 6.75 Å", "energy_meV_per_magnetic_atom": 51}, {"order": "spins opposed in all of the Ru–Ru pairs at 3.86 Å and half at 6.75 Å (0.7 μB on Ru)", "energy_meV_per_magnetic_atom": 135}]}, "ground_state": {"method": "r²SCAN", "program": "dft", "energy_above_hull_meV_per_atom": 61}, "notes_on_the_results": {"notes": ["By their coarse meshes of k-points, the list's energies can be several meV off.", "The polarisation is averaged over about 0.1 eV, and is negative since it favours the minority spin.", "The magnetic order is undecided, since the lowest states are too close to rank with confidence. One of them has opposed spins and no net moment, and the values are for another. The pairs that O bridges at over 140° are Ru–O–Ru at 3.86 Å (177°).", "This is the lowest state found from six collinear starts. The list's distances and energies, per Ru, are from rougher runs with fewer k-points, on the structure relaxed from parallel spins. With the full k-points, and relaxed only where that promised a gain, the best other state lies 2.5 meV per Ru higher. The list leaves out the state without moments, which lies at +203.", "The Ru ions lie on a symmetry axis and, by a rough count from the net moment, may have their d level partly filled, and no run started from a Jahn–Teller distortion that alternates from ion to ion. So r²SCAN could have missed a gap that needs such a distortion, or an order of the orbitals or charges.", "It is a half-metal, with its gap in the majority spin.", "The ground state leaves out spin–orbit coupling, which is strong on Ru, and can change or remove the moments, and with them the order and any gap."]}}